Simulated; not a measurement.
{"formula": "Cs2C2O4", "space_group": "P2_1/c", "property": "relaxed structure and formation energy", "method": {"name": "r²SCAN", "program": "dft", "known_error": "On oxides and halides in our tests, it missed measured formation enthalpies by 0.07 eV per atom and volumes by 1% on average. Its competing phases and elements may have used one too. Put on one zero, their energies agreed within 0.13 meV per atom in nine of ten, but about one magnetic run in fifty ended in another state."}, "notes": ["A learned potential took the relaxation's first steps, and DFT finished it. No distortion of lower symmetry was looked for, except any that an order of spins or orbitals brings, so the crystal may be unstable against one.", "The hull is built from a list of measured and predicted phases of these elements, in the same method. Most of those were relaxed by a learned potential and then loosely by DFT, which in a few left the potential's cell as it was.", "A label such as Cs1 counts that element's sites, in the structure's order.", "The formation energy is relative to bcc Cs, graphite and O₂ molecules.", "The gap in r²SCAN is typically 20 to 30% too narrow, by our tests."], "structure": {"cell": {"a": 6.587, "b": 10.968, "c": 8.641, "beta": 97.28}, "sites": [["Cs", "4e", 0.2144, 0.2018, 0.0177], ["Cs", "4e", 0.2693, 0.5894, 0.1663], ["C", "4e", 0.1894, 0.5563, 0.7754], ["C", "4e", 0.3343, 0.6085, 0.6671], ["O", "4e", 0.046, 0.625, 0.8052], ["O", "4e", 0.2262, 0.0494, 0.3297], ["O", "4e", 0.2768, 0.6072, 0.5227], ["O", "4e", 0.5002, 0.152, 0.7657]], "relaxed_in": "r²SCAN", "before_relaxation": {"source": "a measured one from the Crystallography Open Database", "space_group": "P2_1/c", "cell": {"a": 6.621, "b": 11.004, "c": 8.613, "beta": 97.14}, "sites": [["Cs", "4e", 0.216, 0.2052, 0.0173], ["Cs", "4e", 0.2706, 0.5886, 0.1684], ["C", "4e", 0.1905, 0.556, 0.7777], ["C", "4e", 0.3334, 0.6115, 0.6652], ["O", "4e", 0.0466, 0.6256, 0.8075], ["O", "4e", 0.2239, 0.0511, 0.3309], ["O", "4e", 0.2779, 0.6108, 0.518], ["O", "4e", 0.4994, 0.1541, 0.767]]}}, "values": {"formation_energy_eV_per_atom": -1.674, "energy_above_hull_meV_per_atom": 19, "cohesive_energy_eV_per_atom": 5.17, "band_gap_eV": 4.68, "gap_is_direct": false, "least_direct_gap_eV": 4.71, "density_g_per_cm3": 3.79, "volume_Å3_per_atom": 19.35, "magnetic_order": "none", "dimensions_of_bonding": 3, "is_polar": false, "nearest_neighbours_Å": {"C–O": 1.26, "Cs–O": 3.08}, "neighbours": {"Cs1": "9 O at 3.09 to 3.57 Å", "Cs2": "10 O at 3.08 to 3.72 Å and 4 C at 3.34 to 3.56 Å [1 more C at 3.88 Å]", "C1 and C2": "2 O at 1.26 Å (126° apart), 1 C at 1.53 Å and 1 Cs at 3.34 to 3.37 Å", "O1": "1 C at 1.26 Å and 5 Cs (4 at 3.09 to 3.30 and 1 at 3.72 Å)", "O2 and O3": "1 C at 1.26 Å and 5 Cs at 3.08 to 3.57 Å", "O4": "1 C at 1.26 Å and 4 Cs at 3.10 to 3.24 Å"}, "lowest_mixture_of_other_formulas": [{"formula": "Cs2C2O5", "space_group": "P2_1", "share_of_atoms": 0.562, "formation_energy_eV_per_atom": -1.755, "structure_is_from": "our own calculations"}, {"formula": "Cs2CO3", "space_group": "P2_1/c", "share_of_atoms": 0.375, "formation_energy_eV_per_atom": -1.882, "structure_is_from": "the Materials Project"}, {"formula": "C", "share_of_atoms": 0.062}], "energy_above_that_mixture_meV_per_atom": 19}, "measured": ["Measured at an unlisted temperature: a = 6.621 Å, b = 11.004 Å, c = 8.613 Å and β = 97.14° (Dinnebier et al., Inorganic Chemistry, 2003; COD 4313234). The relaxed volume is 0.6% smaller. In the measured cell, the relaxed fractional coordinates put every atom within 0.06 Å of its measured place.", "Measured: volume 19.46 Å³/atom (diffraction)."], "notes_on_the_results": {"notes": ["Learned potentials relaxed some other structures of this formula and put them higher, and DFT didn't calculate them, so one may still be lower. Of those with another symmetry than this one, the nearest is in space group Pbam, and is estimated to lie about 10 meV per atom higher.", "The relaxed crystal is itself among the listed phases, one from the Materials Project, and the Materials Project or the COD lists a sample in its space group.", "No moments survive from a start with parallel spins.", "The band gap is indirect, from a point near k = (0.49, 0, −0.32) to Γ. The least direct gap lies at Γ. Here k is in the reciprocal axes of the conventional cell."]}, "run_times": {"relaxation_and_ground_state": ["The learned potential PET-MAD, first guess at the structure, which DFT may not use (32 atoms): 14 s on 4 vCPUs (AMD EPYC).", "r²SCAN single point, 2 runs (32 atoms): 25 s (72 k-points) and 35 s (20 k-points, spin-polarised) on 4 vCPUs.", "r²SCAN relaxation (32 atoms, 20 k-points, 6 steps): 4 s on one H100 GPU.", "r²SCAN single point with band energies (32 atoms, 20 k-points, bands at 69 k-points): 14 s on 16 vCPUs (AMD EPYC).", "r²SCAN single point with band energies, 2 runs (32 atoms, 20 k-points): 21 s (bands at 10 k-points) and 41 s (bands at 26 k-points) on 4 vCPUs (Intel Xeon 6975P-C).", "Together these used 13 vCPU-minutes and 4 s of an H100."]}}